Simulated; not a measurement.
{"formula": "BiSe2", "space_group": "C2/m", "property": "self-trapping of a carrier as a small polaron", "of": {"carrier": "electron"}, "method": {"name": "r²SCAN+rVV10 supercell at one k-point, searched from several distortions in PBEsol, with the carrier's self-interaction avoided by taking its energy from an orbital of the distorted, neutral cell and its forces from a run with a twentieth of it, and corrected for the cell's size", "program": "VASP 6.6.1, with our DFT code for the permittivities, and pydefect 0.10.1 for the correction", "known_error": "In 34 cases in oxides and halides, of which only three were free holes, it agreed with measurement on whether a carrier traps itself."}, "notes": ["A starting distortion around a single atom was calculated for Bi, and for no other element.", "The values leave out spin–orbit coupling.", "The remaining notes are on the crystal's structure and ground state.", "A crystal with this formula and space group has been made, but this one began from another, predicted structure, and needn't have the same arrangement of atoms.", "The ground state's two gaps alone don't show whether spin–orbit coupling has inverted the bands.", "Without spin–orbit coupling, the gap in r²SCAN+rVV10 of a compound of Pb, Bi or Po can be far wider than the real one, as it is in PbTe and Bi₂Te₃.", "With spin–orbit coupling a gap in r²SCAN+rVV10 is usually too narrow, unless the bands are inverted, so it needn't be nearer the real one than the gap without."], "caution": "The crystal's structure or ground state is in some doubt; see the notes after the results.", "values": {"trapping_energy_eV": 0.0}, "structure": {"cell": {"a": 10.944, "b": 4.174, "c": 9.276, "beta": 127.7}, "sites": [["Bi", "4i", 0.0419, 0, 0.3251], ["Se", "4i", 0.3126, 0, 0.3795], ["Se", "4i", 0.4181, 0, 0.0426]], "relaxed_in": "r²SCAN+rVV10", "starting_structure": "a calculated one from the Alexandria database"}, "ground_state": {"method": "r²SCAN+rVV10", "program": "our DFT code", "energy_above_hull_meV_per_atom": 41, "magnetic_order": "none"}, "notes_on_the_results": {"notes": ["The supercell has 48 atoms, and its images lie 10.9 Å apart. In that cell, at one mean-value k-point, away from Γ, VASP relaxed four starting distortions with PBEsol, and then with r²SCAN+rVV10 the lowest that stayed localised and the likeliest that didn't. In r²SCAN+rVV10, at that k-point, the undistorted cell's lowest empty orbital is 57% on Se and 43% on Bi, counting only what lies within spheres about the atoms, which would miss much of it if it is s-like. The electron's level is the energy of the lowest empty orbital of the distorted, neutral cell.", "A localised electron is only metastable, and costs 0.28 eV more than a free one at the conduction-band bottom. So the trapping energy is given as 0. Its level lies 0.29 eV below that edge, and the distortion costs 0.57 eV.", "The carrier is shared by two Se that were already bonded, and hold 29% of its orbital each. Their bond lengthens from 2.36 to 2.70 Å. The first Se's 2 bonds to Bi, of 2.93 to 2.98 Å, shorten by 0.11 Å.", "These energies already include pydefect's correction for the cell's small size, mostly for the ions' polarisation beyond it. It lowers the electron's energy by 0.11 eV and deepens its level by 0.20 eV, but those parts depend on the supercell, and only the totals belong to the crystal. The correction uses a high-frequency permittivity of 10.9 to 15.8 by axis, and a static permittivity of 16 to 101 by axis, from our DFT code's perturbation theory with r²SCAN. That functional gives this crystal a direct gap of only 0.54 eV, so the permittivity is a rough one, from a coarse k-mesh that avoids the points of high symmetry.", "The remaining notes are on the crystal's structure and ground state.", "Another structure of this formula, one from the Materials Project in space group C2/m too but with its atoms arranged differently, lies 26 meV per atom below the crystal."]}, "run_times": {"this_property": ["Our DFT code, r²SCAN single point, 2 runs (6 atoms): 7 s (72 k-points) and 15 s (240 k-points) on 4 vCPUs (AMD EPYC).", "Our DFT code, r²SCAN single point with band energies (6 atoms, 160 k-points, bands at 226 k-points): 12 s on 16 vCPUs (AMD EPYC).", "Our DFT code, r²SCAN single point with band energies, 2 runs (6 atoms, 160 k-points): 14 s (bands at 60 k-points) and 18 s (bands at 101 k-points) on 4 vCPUs (AMD EPYC).", "Our DFT code, r²SCAN DFPT permittivity and Born charges with their ground state (6 atoms, 60 k-points): 2.0 min on 16 vCPUs (Intel Xeon).", "Our DFT code, r²SCAN DFPT Γ-point phonons with their ground state (6 atoms, 60 k-points): 3.4 min on 16 vCPUs (Intel Xeon).", "pydefect, finite-size charge corrections, 2 runs: 2 to 6 s each on 4 vCPUs (Intel Xeon)."]}}